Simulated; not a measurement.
{"formula": "Tl2Ba2CaCu2O8", "space_group": "I4/mmm", "property": "relaxed structure and ground state", "method": {"name": "optB86b-vdW", "program": "VASP 6.6.1", "in_general": "The crystal is relaxed with density functional theory in VASP, a plane-wave PAW code, using optB86b-vdW, a nonlocal van der Waals functional, with spin. DFT starts from a learned potential's guess (PET-MAD or PET-OMat) where that lies near the starting structure, and from the starting structure too where the guess goes far. A few collinear magnetic orders are tried wherever a moment survives, and the relaxation keeps the starting symmetry unless such an order lowers it. All this is at 0 K, for perfectly ordered crystals, without zero-point energy, spin–orbit coupling or a Hubbard U. VASP gives the energies, forces and stresses, and our own optimiser moves the atoms and the cell, with the stress corrected for the finite cutoff."}, "structure": {"cell": {"a": 3.847, "c": 29.875}, "sites": [["Tl", "4e", 0, 0, 0.2883], ["Ba", "4e", 0, 0, 0.1172], ["Ca", "2a", 0, 0, 0], ["Cu", "4e", 0, 0, 0.4499], ["O", "4e", 0, 0, 0.2184], ["O", "4e", 0, 0, 0.3563], ["O", "8g", 0, 0.5, 0.0518]], "relaxed_in": "optB86b-vdW", "starting_structure": "a calculated one from the Materials Project", "before_relaxation": {"space_group": "I4/mmm", "cell": {"a": 3.889, "c": 30.404}, "sites": [["Tl", "4e", 0, 0, 0.2877], ["Ba", "4e", 0, 0, 0.1172], ["Ca", "2a", 0, 0, 0], ["Cu", "4e", 0, 0, 0.4494], ["O", "4e", 0, 0, 0.2193], ["O", "4e", 0, 0, 0.3544], ["O", "8g", 0, 0.5, 0.0521]]}}, "values": {"volume_Å3_per_atom": 14.74, "density_g_per_cm3": 7.35, "formation_energy_eV_per_atom": -1.691, "band_gap_eV": 0.0, "magnetic_order": "none"}, "notes_on_the_results": {"notes": ["Relaxed Tl₂Ba₂CaCu₂O₈: space group I4/mmm, 15 atoms in the primitive cell, 14.74 Å³ per atom, 7.35 g/cm³", "Neighbours: Tl has 6 O (1 at 2.03, 1 at 2.09 and 4 at 2.73 Å, the nearest two 180° apart). Ba has 9 O (4 at 2.74, 4 at 2.83 and 1 at 3.02 Å). Ca has 8 O at 2.47 Å [CaO₈ cube]. Cu has 5 O (4 at 1.92 and 1 at 2.80 Å) [CuO₄ square]. O1 has 5 Tl (1 at 2.09 and 4 at 2.73 Å) and 1 Ba at 3.02 Å. O2 has 1 Tl at 2.03 Å, 1 Cu at 2.80 Å and 4 Ba at 2.83 Å. O3 has 2 Cu at 1.92 Å (177° apart), 2 Ca at 2.47 Å and 2 Ba at 2.74 Å. The shortest Cu–Cu distance is 2.99 Å, Ca–Cu 3.11 Å, Ba–Cu 3.38 Å, Ba–Ca 3.50 Å, Tl–Tl 3.55 Å, Ba–Ba 3.85 Å, Ca–Ca 3.85 Å and Tl–Ba 3.92 Å.", "Formation energy: −1.691 eV per atom, from hcp Tl (space group P6_3/mmc), bcc Ba (space group Im-3m), fcc Ca (space group Fm-3m), fcc Cu (space group Fm-3m) and O₂ molecules.", "Magnetism: no moments. No lower state came from starting with parallel or opposed spins.", "Band gap (optB86b-vdW): none, so it is a metal. The density of states at the Fermi level, averaged over about 0.1 eV, is 0.16 per eV per atom."]}, "run_times": {"this_calculation": ["VASP, optB86b-vdW single point, 12 runs: from 41 s (15 atoms, 100 k-points, light settings) to 6.6 min (30 atoms, 50 k-points, spin-polarised, light settings) on 32 vCPUs, summing to 32 min.", "The learned potential PET-OMat, finite-difference Hessian to precondition DFT's relaxation, 2 runs (15 atoms): 9 to 13 s each on 4 vCPUs (AMD EPYC).", "VASP, optB86b-vdW relaxation, 2 runs (15 atoms): 3.1 min (81 k-points, 4 steps) and 4.1 min (200 k-points, 3 steps) on 32 vCPUs (AMD EPYC).", "VASP, optB86b-vdW single point with band energies (15 atoms, 200 k-points, bands at 74 k-points): 3.0 min on 32 vCPUs (AMD EPYC).", "Together these used 22 vCPU-hours."]}}